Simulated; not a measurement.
{"formula": "C8H18N4O6", "space_group": "P2_1/c", "property": "Bader charges", "method": {"name": "r²SCAN+rVV10, with Bader's analysis of the density", "program": "our DFT code", "known_error": "In our tests on over 100 crystals, our DFT code's and VASP's mean charges of an element differed by 0.01 e in the median, and by about 0.3 e at most, in perchlorates, where our DFT code's match a calculation with all the electrons."}, "notes": ["Sites are numbered by element in the order of the structure's list, and are given only where an element's atoms differ by 0.05 e or more.", "A Bader charge is not an oxidation state: in a salt it's usually smaller, and in an alloy it also counts how the atoms share the space.", "Our own script averages the atoms' charges, and gives any maximum of the density on a bond between two like atoms of a non-metal or metalloid to those atoms.", "The remaining notes are on the crystal's structure and ground state.", "In a crystal of molecules, the gap in r²SCAN+rVV10 was typically 35 to 45% narrower than by G₀W₀ in our tests."], "structure": {"cell": {"a": 3.635, "b": 13.124, "c": 12.589, "beta": 102.65}, "sites": [["C", "4e", 0.0195, 0.2076, 0.3712], ["C", "4e", 0.0526, 0.5393, 0.4602], ["C", "4e", 0.3551, 0.736, 0.8069], ["C", "4e", 0.3473, 0.0697, 0.6669], ["H", "4e", 0.0655, 0.6334, 0.283], ["H", "4e", 0.116, 0.1037, 0.6077], ["H", "4e", 0.1872, 0.7079, 0.0777], ["H", "4e", 0.1801, 0.2216, 0.8853], ["H", "4e", 0.2136, 0.1447, 0.3971], ["H", "4e", 0.237, 0.017, 0.7187], ["H", "4e", 0.3297, 0.6292, 0.6862], ["H", "4e", 0.3596, 0.6695, 0.4527], ["H", "4e", 0.4727, 0.5278, 0.8774], ["O", "4e", 0.0871, 0.0332, 0.1375], ["O", "4e", 0.2893, 0.607, 0.5079], ["O", "4e", 0.4711, 0.7486, 0.4087], ["N", "4e", 0.152, 0.6935, 0.2429], ["N", "4e", 0.4457, 0.6484, 0.7644]], "relaxed_in": "r²SCAN+rVV10", "starting_structure": "a measured one from the Crystallography Open Database"}, "values": {"mean_charges_e": {"C": 1.12, "H": 0.21, "O": -1.25, "N": -1.31}, "charges_of_unlike_sites_e": {"C1": 0.36, "C2": 1.75, "C3": 2.0, "C4": 0.37, "H1": 0.5, "H2": 0.05, "H3": 0.05, "H4": 0.05, "H5": 0.04, "H6": 0.07, "H7": 0.48, "H8": 0.66, "H9": 0.01}, "mean_basin_volumes_Å3": {"C": 6.5, "H": 5.0, "O": 15.7, "N": 13.0}}, "ground_state": {"method": "r²SCAN+rVV10", "program": "our DFT code", "energy_above_hull_meV_per_atom": 127, "magnetic_order": "none"}, "notes_on_the_results": {"notes": ["The remaining notes are on the crystal's structure and ground state.", "Its volume ends 6% smaller than in the measured structure from which it began. The calculation leaves out thermal and zero-point expansion."]}, "run_times": {"this_property": ["Our DFT code, r²SCAN+rVV10 single point with Bader charges (72 atoms, 72 k-points): 28 s on 16 vCPUs (AMD EPYC)."]}}